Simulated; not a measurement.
{"formula": "Pb3O4", "space_group": "P4_2/mbc", "property": "lattice thermal conductivity", "of": {"temperature_K": 300}, "method": {"name": "the phonons' Boltzmann equation with three-phonon, four-phonon and isotope scattering, and wave-like tunnelling between branches, on forces from r²SCAN", "program": "The DFT code, phono3py 4.13 and FourPhonon 1.3, with our own scripts for the force constants", "known_error": "In our test of r²SCAN near 300 K on 7 crystals with such strongly damped phonons, it was typically a factor of 1.4 from the measured value, and mostly too low."}, "notes": ["The conductivity is a mean over directions, for the perfect lattice as it is at 0 K, whether or not that survives to this temperature.", "The force constants were fitted to the forces in 50 randomly displaced supercells, with Born charges found by perturbation theory with r²SCAN.", "The strongest bonds set the cubic forces' share, which says little of a loosely held atom.", "The carriers' medians are weighted by the heat that each mode carries, and that of the free path needn't be the product of the other two. These medians follow whichever modes still carry the heat, so more scattering can raise them.", "Branches are counted from the lowest at each wavevector.", "The phonons' mesh has 175 wavevectors, and a listed mode's share of the heat is that of all its equivalent wavevectors together. The modes nearest Γ also stand for the longer waves that the mesh misses, so their shares, and those of the lowest frequencies, depend on the mesh. The four-phonon rates are sampled at random, so the lifetime and share of a mode that is scattered mostly that way can be far off.", "Tunnelling between branches is in the conductivity, and is left out of the shares of the heat and of the medians.", "The grains' walls are taken to scatter every phonon. The values by axis within one grain have the bulk crystal's tunnelling.", "An element's sites are numbered in the order in which the structure lists them.", "Wavevectors q are in the reciprocal axes of the conventional cell.", "The vibrations are calculated without spin–orbit coupling, which can shift them with such heavy atoms.", "The remaining notes are on the crystal's structure and ground state.", "The gap in r²SCAN is typically 20 to 30% too narrow, by our tests."], "caution": "Some of these results are doubtful; see the notes after them.", "values": {"conductivity_W_per_m_K": 1.6, "conductivity_by_axis_W_per_m_K": {"a": 1.4, "b": 1.4, "c": 2.2}, "isotopically_pure_conductivity_W_per_m_K": 1.6, "conductivity_in_100_nm_grains_W_per_m_K": 1.3, "conductivity_by_axis_within_one_100_nm_grain_W_per_m_K": {"a": 1.0, "b": 1.0, "c": 1.8}, "frequency_below_which_heat_is_carried_in_100_nm_grains_cm-1": {"50%": 40, "90%": 286}, "percent_of_heat_by_the_lowest_three_branches_in_100_nm_grains": 46, "lattice_thermal_diffusivity_mm2_per_s": 0.86, "isochoric_heat_capacity_MJ_per_m3_K": 1.89, "heat_carriers": {"median_free_path_nm": 18, "median_speed_km_per_s": 1.7, "median_lifetime_ps": 10, "percent_of_heat_capacity_that_carries_half_the_heat": 1.1}, "frequency_below_which_heat_is_carried_cm-1": {"50%": 28, "90%": 204}, "percent_of_heat_by_frequency_cm-1": {"0 to 50": 66, "50 to 100": 11, "100 to 150": 8, "150 to 200": 4, "200 to 250": 1, "250 to 300": 3, "300 to 350": 2, "over 350": 5}, "percent_of_heat_by_branch": {"1": 19, "2": 19, "3": 20, "4": 2, "5": 1, "6": 1, "7 to 84": 37}, "modes_that_carry_the_most_heat": [{"branch": 2, "at": "q = (1/5, 0, 0)", "equivalent_wavevectors": 4, "frequency_cm-1": 14, "speed_km_per_s": 1.8, "lifetime_ps": 90, "percent_of_heat": 7.1}, {"branch": 3, "at": "q = (0, 0, 1/7)", "equivalent_wavevectors": 2, "frequency_cm-1": 25, "speed_km_per_s": 3.1, "lifetime_ps": 61, "percent_of_heat": 7.0}, {"branch": 3, "at": "q = (1/5, 0, 0)", "equivalent_wavevectors": 4, "frequency_cm-1": 18, "speed_km_per_s": 2.2, "lifetime_ps": 43, "percent_of_heat": 5.5}, {"branch": 1, "at": "q = (2/5, 1/5, 0)", "equivalent_wavevectors": 8, "frequency_cm-1": 16, "speed_km_per_s": 2.5, "lifetime_ps": 17, "percent_of_heat": 3.7}, {"branch": 1, "at": "q = (1/5, 0, 1/7)", "equivalent_wavevectors": 8, "frequency_cm-1": 15, "speed_km_per_s": 1.4, "lifetime_ps": 46, "percent_of_heat": 3.5}, {"branch": 1, "at": "q = (2/5, 1/5, 1/7)", "equivalent_wavevectors": 16, "frequency_cm-1": 18, "speed_km_per_s": 1.8, "lifetime_ps": 13, "percent_of_heat": 2.7}, {"branch": 2, "at": "q = (1/5, 0, 1/7)", "equivalent_wavevectors": 8, "frequency_cm-1": 16, "speed_km_per_s": 1.5, "lifetime_ps": 28, "percent_of_heat": 2.6}, {"branch": 3, "at": "q = (1/5, 0, 1/7)", "equivalent_wavevectors": 8, "frequency_cm-1": 29, "speed_km_per_s": 2.4, "lifetime_ps": 10, "percent_of_heat": 2.5}], "heat_capacity_weighted_anharmonic_linewidth_percent_of_frequency": 4.3, "cubic_forces_at_classical_thermal_displacements_percent_of_harmonic": 18, "four_phonon_percent_of_heat_carrying_phonons_scattering": 21, "tunnelling_percent_of_conductivity": 16}, "structure": {"cell": {"a": 8.903, "c": 6.629}, "sites": [["Pb", "4d", 0, 0.5, 0.25], ["Pb", "8h", 0.1453, 0.1641, 0], ["O", "8g", 0.329, 0.829, 0.25], ["O", "8h", 0.0946, 0.6341, 0]], "relaxed_in": "r²SCAN", "starting_structure": "a measured one from the Crystallography Open Database"}, "ground_state": {"method": "r²SCAN", "program": "dft", "energy_above_hull_meV_per_atom": 0, "magnetic_order": "none"}, "notes_on_the_results": {"notes": ["The conductivity would be 27% higher without four-phonon scattering, and 1% lower in the relaxation-time approximation.", "Our own correction for the longest sound waves, which phono3py's mesh samples poorly, gives 13% of the conductivity.", "Tunnelling isn't calculated again for the mean values without four-phonon scattering, with one isotope of each element and in grains, but is held at 0.26 W/(m K).", "By the fitted force constants, the lowest optical mode at Γ is 32 cm⁻¹, with 86% of its kinetic energy on Pb (68% on Pb2 and 18% on Pb1) and 14% on O (12% on O1); and the lowest mode of the waves that double the cell, at M, is 11 cm⁻¹, moving the atoms mostly perpendicular to c, with 92% of its kinetic energy on Pb (55% on Pb2 and 38% on Pb1). Under 40 cm⁻¹ the fit can be off by tens of cm⁻¹, and can hide a weak instability.", "At 300 K its phonons are strongly damped. Heat then also shifts their frequencies, which is left out, and can change the value by a third or more.", "In its harmonic spectrum, by frozen waves, a mode at Γ or on the zone's boundary is too soft, beside the calculation's noise, to be sure of its frequency or that it's real.", "The remaining notes are on the crystal's structure and ground state.", "The crystal's relaxation began in space group Pbam with 28 atoms in the primitive cell, and ended within 0.03 Å of the higher symmetry of space group P4_2/mbc."]}, "run_times": {"this_property": ["Drawing of randomly displaced supercells: 2 s on 4 vCPUs (AMD EPYC).", "r²SCAN single point, 54 runs: from 16 s (84 atoms, 4 k-points) to 97 s (140 atoms, 9 k-points) on 16 vCPUs (AMD EPYC), summing to 30 min.", "r²SCAN DFPT permittivity and Born charges with their ground state (28 atoms, 36 k-points, further k-points of its own for the field's response): 73 s on 16 vCPUs (AMD EPYC).", "phono3py and FourPhonon, phonon Boltzmann transport with three-phonon scattering and randomly sampled four-phonon processes, after a fit of force constants to given forces (28 atoms, 175 three-phonon q-points): 2.7 min on 16 vCPUs (AMD EPYC).", "Together these used 9.0 vCPU-hours."]}}